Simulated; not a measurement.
{"material": "amorphous SiO₂/largely crystalline HfO₂ with an oxide layer of 50% Eu and 50% Lu, at 10.9×10¹⁴ cations/cm²", "family": "thinner and thicker dipole layers between amorphous silica and largely crystalline hafnia", "design": {"dopant": "Eu", "codopant": "Lu", "share": 50, "cations": 12}, "added_cations_1e14_per_cm2": {"Eu": 5.44, "Lu": 5.44}, "method": "Learned potentials made this structure. NEP89 quenched the two films, and PET-MAD relaxed them, and then, with every mass set to 25 u, melted the middle of the stack at 5000 K, held it at 3200 K for 4.5 ps, cooled it to 1400 K in 9 ps and then to 100 K, and relaxed it. r²SCAN in VASP at 420 eV (PAW, Γ point, dipole correction) then relaxed it for up to 12 steps, towards 0.12 eV/Å. Atoms tagged 0 stayed where the potentials put them, and those tagged 2 moved as one body. A threshold shift is the vacuum step of a blank, which is the same stack with a layer of HfO₂, less this stack's. The learned potential is poor for open 4f shells, so it melted Y in place of Eu, and only the DFT relaxation tells the two apart. There Eu is trivalent, with its 4f electrons held in the core, so their levels are left out of the gap. Our DFT code has no PAW file of Eu, Gd or Yb with 4f in the core, so VASP calculated these cells. The undoped ones are our DFT code's. The blank's layer has as many cations as this one. What HSE06 adds to the blank is taken from a blank with eight. No cell was tested for whether bonds still join the silica to the hafnia.", "check_against_measurements": "At this dose the method failed its check. With La, Al and Y, mean shifts from the blank were 0.37 V off, where predicting no shift gives 0.29, though the three came out in the measured order. From the stack with no layer, which wasn't the check's zero, they were 0.20 V off. The measured values were interpolated or scaled from other doses, and the other elements and quantities are unchecked at this one. No measured shift was compared for Eu. No measured shift was compared for Lu.", "limits": "There is no silicon channel, gate metal or fixed charge, and the layer was put at the interface by hand. The potentials have no explicit long-range electrostatics. PET-MAD's energies favour large dipoles more than r²SCAN's do, so it probably exaggerates differences between layers. The slab's free faces can set its gap. The melt's height is fixed by an assumed volume for each oxide, which the added thickness mostly repeats.", "note": "This is one small glass. Its step scatters from glass to glass by 0.6 to 1.2 V, depending on the layer, so only the mean of many is a prediction. A state's shares are of its weight inside VASP's PAW spheres, and another division would give other shares.", "zero_of_the_shifts": "The blank only adds HfO₂ to HfO₂, which should shift nothing, yet its vacuum step lies 0.41 ± 0.05 V from that of the stack with no layer, for an unknown cause. So the zero of these shifts is unsure by about that much, and those from the blank were mostly more negative than the measured ones.", "threshold_shift_of_all_cells_V": {"mean": -0.545, "standard_error": 0.083, "cells": 128, "mean_from_the_stack_with_no_layer": -0.135}, "r2SCAN": {"vacuum_step_hafnia_less_silica_eV": -1.828, "slab_gap_eV": 3.598, "highest_filled_state_shares": {"O": 0.95, "Si": 0.0, "Hf": 0.0, "Eu": 0.05, "Lu": 0.0}, "lowest_empty_state_shares": {"O": 0.14, "Si": 0.0, "Hf": 0.85, "Eu": 0.01, "Lu": 0.0}, "threshold_shift_V": -0.017, "largest_force_left_eV_per_angstrom": 0.102, "dopants": {"Eu": {"effective_coordination_number": 4.87, "oxygen_bond_angstrom": 2.307, "share_of_its_oxygens_on_Si": 0.5, "share_of_its_oxygens_on_Hf": 0.38}, "Lu": {"effective_coordination_number": 5.24, "oxygen_bond_angstrom": 2.198, "share_of_its_oxygens_on_Si": 0.56, "share_of_its_oxygens_on_Hf": 0.37}}, "Si_O_Si_bridges": 37, "oxygens_on_one_Si": 22, "O_O_bonds": 0}, "structure_from_the_learned_potentials": {"cell_angstrom": [10.5, 10.5, 30.0], "elements": "O O Si O O O O Si Si O O Si O O O Si O O Si Si Si O O Si O O O Si O O Si Si O O O O O Si Si O O O Si Si O O Si O O Si O O O O O O O O O Si O Si Si O O O O Si Si O O Si O Hf O Hf O Hf Hf O O Hf Hf O O O O Hf O O O O O O O Hf O Hf O Hf O Hf O O Hf O O Hf O O O Hf O Hf O O O O O Hf O O O Hf O O O O Hf Hf O Hf Hf Hf O O O Hf O O O O O Hf Eu Lu O O Lu O O O O O Eu Eu O Lu Eu O O Eu O O O O Lu O O Lu Eu Lu O O", "tags": "011101000101001110010010000011001100010010101110111010100001101011110111112211121121222211222112111112122111222222221111121112121221121222211222111111111111111111111111111111", "positions_angstrom": [[2.293, 9.936, 7.084], [7.921, 0.456, 9.681], [7.265, 7.654, 12.191], [2.512, 5.694, 10.644], [10.026, 10.475, 7.29], [9.291, 6.439, 17.214], [7.614, 9.796, 5.981], [3.198, 8.731, 6.49], [0.568, 2.601, 8.558], [7.965, 2.435, 11.345], [9.346, 1.275, 5.193], [5.532, 10.169, 12.001], [1.461, 1.271, 8.565], [9.196, 4.045, 5.324], [6.163, 3.69, 12.6], [6.248, 6.217, 9.735], [8.725, 7.569, 12.923], [6.15, 9.936, 8.136], [1.002, 10.329, 7.984], [7.374, 3.99, 11.491], [3.392, 6.002, 7.366], [3.493, 7.612, 7.643], [8.593, 4.929, 11.86], [0.441, 7.893, 5.69], [5.853, 1.203, 6.175], [0.282, 7.858, 7.332], [1.754, 5.787, 7.433], [6.083, 5.442, 6.632], [7.392, 7.099, 10.648], [5.39, 0.198, 10.482], [0.398, 6.431, 8.142], [9.341, 2.633, 6.114], [6.546, 4.678, 10.246], [3.536, 3.455, 10.849], [2.081, 8.043, 5.418], [0.166, 2.857, 7.016], [4.703, 9.292, 6.008], [2.9, 4.382, 9.707], [6.062, 10.117, 6.52], [10.09, 9.16, 5.109], [5.791, 0.95, 12.953], [6.029, 2.026, 8.636], [4.752, 6.865, 13.993], [9.2, 10.286, 5.884], [0.896, 9.578, 9.476], [1.467, 3.784, 9.164], [0.184, 4.879, 14.439], [9.614, 5.577, 7.546], [0.382, 6.361, 15.148], [5.611, 2.472, 13.512], [9.808, 2.344, 9.542], [6.267, 6.156, 8.075], [6.243, 6.919, 13.259], [4.55, 5.86, 6.165], [4.145, 9.482, 12.43], [10.116, 6.56, 5.178], [7.469, 5.895, 5.859], [5.995, 3.833, 6.636], [8.076, 2.392, 7.093], [6.365, 0.561, 9.264], [6.848, 9.234, 12.172], [9.087, 5.544, 5.97], [8.907, 1.428, 10.498], [3.85, 4.76, 8.336], [1.864, 0.37, 11.761], [9.802, 0.36, 11.433], [4.918, 6.977, 10.2], [0.736, 9.952, 11.09], [6.465, 2.39, 7.118], [1.073, 3.796, 15.257], [0.227, 6.604, 9.682], [7.817, 6.703, 17.815], [6.304, 4.54, 21.238], [8.08, 1.169, 20.897], [4.677, 0.497, 22.882], [8.169, 1.759, 24.461], [1.311, 9.911, 19.091], [1.129, 6.113, 20.728], [2.97, 3.533, 19.353], [6.415, 2.91, 24.89], [4.306, 9.93, 18.861], [4.47, 9.231, 16.646], [9.915, 4.345, 23.358], [1.305, 2.138, 18.827], [4.676, 5.747, 22.876], [9.922, 0.468, 24.835], [1.165, 0.502, 22.877], [4.671, 7.006, 24.458], [9.21, 1.356, 15.855], [1.114, 4.679, 19.323], [9.924, 8.16, 24.888], [8.172, 8.475, 23.074], [4.674, 8.474, 23.069], [6.628, 9.866, 21.231], [10.082, 1.777, 20.843], [4.67, 1.759, 24.461], [6.13, 10.235, 16.621], [4.855, 6.093, 20.878], [7.189, 1.948, 17.766], [6.324, 3.425, 19.099], [3.7, 7.618, 17.698], [1.166, 1.76, 24.46], [4.718, 4.933, 19.237], [1.166, 3.226, 23.068], [1.168, 7.01, 24.454], [2.94, 9.792, 21.175], [8.199, 3.255, 19.984], [10.185, 3.265, 19.47], [6.425, 0.469, 24.832], [4.669, 3.221, 23.066], [2.918, 5.717, 24.82], [9.922, 9.597, 23.361], [8.164, 5.752, 22.877], [2.917, 4.34, 23.356], [8.166, 3.225, 23.07], [1.16, 5.75, 22.874], [6.201, 1.87, 20.614], [2.886, 4.631, 21.155], [3.093, 7.148, 20.784], [8.184, 8.659, 20.452], [1.261, 7.149, 18.98], [2.919, 8.157, 24.886], [2.952, 1.823, 20.741], [4.576, 0.632, 20.509], [10.012, 4.601, 21.205], [6.42, 5.717, 24.834], [6.651, 7.093, 20.826], [6.419, 8.159, 24.891], [2.742, 8.566, 19.335], [6.424, 9.592, 23.364], [8.177, 0.502, 22.879], [1.253, 0.609, 20.631], [8.133, 5.469, 20.804], [6.418, 4.344, 23.36], [8.361, 10.496, 19.352], [9.916, 2.911, 24.888], [2.919, 0.468, 24.828], [8.171, 7.007, 24.462], [2.918, 2.909, 24.886], [9.472, 7.008, 20.617], [9.773, 9.705, 21.301], [1.171, 8.477, 23.064], [9.915, 5.718, 24.83], [2.922, 9.593, 23.361], [0.817, 2.022, 16.42], [10.132, 6.368, 11.621], [0.802, 5.0, 12.929], [3.6, 6.757, 12.853], [8.065, 3.284, 16.165], [7.507, 5.448, 18.835], [6.005, 3.962, 17.097], [9.874, 3.541, 17.496], [1.066, 0.643, 14.631], [6.824, 6.675, 16.528], [3.086, 4.561, 12.652], [0.905, 5.695, 17.273], [7.79, 8.189, 18.487], [8.695, 6.985, 15.12], [3.132, 7.762, 11.009], [6.437, 2.441, 14.906], [0.772, 8.485, 11.804], [9.633, 10.469, 14.126], [4.494, 5.472, 14.792], [4.535, 2.279, 18.781], [2.863, 4.389, 17.436], [4.604, 8.111, 15.022], [8.093, 10.353, 17.243], [8.914, 9.086, 15.551], [9.071, 4.654, 14.714], [4.662, 5.601, 16.928], [5.192, 1.811, 16.644], [2.923, 0.558, 13.559], [3.973, 2.562, 13.726], [3.551, 0.332, 15.931]]}, "structure_after_r2SCAN": {"cell_angstrom": [10.5, 10.5, 30.0], "elements": "O O Si O O O O Si Si O O Si O O O Si O O Si Si Si O O Si O O O Si O O Si Si O O O O O Si Si O O O Si Si O O Si O O Si O O O O O O O O O Si O Si Si O O O O Si Si O O Si O Hf O Hf O Hf Hf O O Hf Hf O O O O Hf O O O O O O O Hf O Hf O Hf O Hf O O Hf O O Hf O O O Hf O Hf O O O O O Hf O O O Hf O O O O Hf Hf O Hf Hf Hf O O O Hf O O O O O Hf Eu Lu O O Lu O O O O O Eu Eu O Lu Eu O O Eu O O O O Lu O O Lu Eu Lu O O", "tags": "011101000101001110010010000011001100010010101110111010100001101011110111112211121121222211222112111112122111222222221111121112121221121222211222111111111111111111111111111111", "positions_angstrom": [[2.293, 9.936, 7.084], [7.852, 0.487, 9.778], [7.311, 7.63, 12.065], [2.583, 5.687, 10.588], [10.026, 10.475, 7.29], [9.41, 6.342, 16.987], [7.614, 9.796, 5.981], [3.198, 8.731, 6.49], [0.568, 2.601, 8.558], [8.064, 2.526, 11.378], [9.346, 1.275, 5.193], [5.58, 10.134, 11.917], [1.461, 1.271, 8.565], [9.196, 4.045, 5.324], [6.142, 3.72, 12.503], [6.32, 6.228, 9.704], [8.747, 7.611, 12.845], [6.15, 9.936, 8.136], [1.002, 10.329, 7.984], [7.409, 4.049, 11.473], [3.392, 6.002, 7.366], [3.493, 7.612, 7.643], [8.564, 5.05, 11.887], [0.441, 7.893, 5.69], [5.853, 1.203, 6.175], [0.282, 7.858, 7.332], [1.754, 5.787, 7.433], [6.083, 5.442, 6.632], [7.507, 7.112, 10.521], [5.283, 0.111, 10.402], [0.398, 6.431, 8.142], [9.341, 2.633, 6.114], [6.618, 4.687, 10.186], [3.545, 3.388, 10.81], [2.081, 8.043, 5.418], [0.166, 2.857, 7.016], [4.703, 9.292, 6.008], [2.913, 4.349, 9.689], [6.062, 10.117, 6.52], [10.09, 9.16, 5.109], [5.982, 0.966, 12.725], [6.029, 2.026, 8.636], [4.818, 6.787, 13.841], [9.2, 10.286, 5.884], [0.9, 9.532, 9.437], [1.462, 3.781, 9.166], [0.216, 4.753, 14.199], [9.614, 5.577, 7.546], [0.393, 6.28, 14.823], [5.734, 2.425, 13.377], [9.779, 2.344, 9.491], [6.267, 6.156, 8.075], [6.281, 6.839, 13.071], [4.55, 5.86, 6.165], [4.236, 9.462, 12.477], [10.116, 6.56, 5.178], [7.469, 5.895, 5.859], [5.995, 3.833, 6.636], [8.076, 2.392, 7.093], [6.323, 0.559, 9.263], [6.888, 9.198, 12.035], [9.087, 5.544, 5.97], [8.904, 1.467, 10.497], [3.85, 4.76, 8.336], [1.978, 0.254, 11.63], [9.857, 0.407, 11.373], [5.02, 7.015, 10.208], [0.74, 9.945, 11.027], [6.465, 2.39, 7.118], [1.223, 3.74, 14.986], [0.28, 6.627, 9.681], [7.931, 6.594, 17.582], [6.442, 4.456, 20.957], [8.225, 1.068, 20.599], [4.815, 0.422, 22.579], [8.307, 1.683, 24.158], [1.466, 9.825, 18.807], [1.288, 6.001, 20.454], [3.11, 3.431, 19.103], [6.553, 2.834, 24.587], [4.438, 9.823, 18.617], [4.559, 9.153, 16.481], [10.053, 4.269, 23.055], [1.434, 2.035, 18.613], [4.814, 5.671, 22.573], [10.06, 0.393, 24.532], [1.304, 0.427, 22.574], [4.809, 6.931, 24.155], [9.302, 1.198, 15.681], [1.271, 4.583, 19.05], [10.063, 8.084, 24.585], [8.31, 8.399, 22.772], [4.812, 8.398, 22.766], [6.787, 9.772, 20.953], [10.213, 1.683, 20.569], [4.808, 1.684, 24.158], [6.187, 10.181, 16.357], [5.009, 6.009, 20.591], [7.28, 1.84, 17.555], [6.461, 3.31, 18.849], [3.833, 7.48, 17.511], [1.305, 1.684, 24.156], [4.838, 4.828, 18.976], [1.304, 3.151, 22.765], [1.306, 6.934, 24.152], [3.065, 9.708, 20.898], [8.341, 3.155, 19.716], [10.324, 3.18, 19.218], [6.564, 0.393, 24.529], [4.807, 3.145, 22.763], [3.056, 5.642, 24.517], [10.06, 9.521, 23.058], [8.303, 5.677, 22.574], [3.056, 4.264, 23.052], [8.304, 3.15, 22.767], [1.298, 5.674, 22.572], [6.342, 1.767, 20.372], [3.016, 4.536, 20.887], [3.244, 7.047, 20.533], [8.32, 8.562, 20.175], [1.39, 7.074, 18.761], [3.057, 8.081, 24.583], [3.079, 1.731, 20.479], [4.707, 0.572, 20.235], [10.153, 4.517, 20.92], [6.558, 5.642, 24.531], [6.784, 6.998, 20.558], [6.557, 8.083, 24.588], [2.868, 8.469, 19.108], [6.563, 9.517, 23.06], [8.315, 0.426, 22.576], [1.376, 0.521, 20.339], [8.272, 5.376, 20.527], [6.556, 4.268, 23.057], [8.516, 10.384, 19.072], [10.055, 2.835, 24.585], [3.057, 0.392, 24.525], [8.309, 6.931, 24.159], [3.056, 2.833, 24.583], [9.582, 6.909, 20.324], [9.92, 9.618, 21.014], [1.309, 8.401, 22.761], [10.054, 5.643, 24.527], [3.06, 9.517, 23.058], [0.973, 1.877, 16.204], [10.152, 6.411, 11.585], [0.78, 4.878, 12.677], [3.596, 6.753, 12.78], [8.194, 3.115, 15.99], [7.616, 5.342, 18.594], [6.153, 3.885, 16.874], [10.017, 3.44, 17.259], [1.134, 0.492, 14.416], [6.93, 6.536, 16.3], [3.103, 4.494, 12.652], [1.064, 5.617, 16.975], [7.864, 8.081, 18.243], [8.732, 6.852, 14.927], [3.162, 7.798, 10.89], [6.639, 2.369, 14.71], [0.627, 8.531, 11.826], [9.694, 10.221, 13.893], [4.577, 5.364, 14.607], [4.67, 2.164, 18.581], [3.056, 4.164, 17.165], [4.731, 7.974, 14.926], [8.147, 10.251, 16.995], [8.948, 8.905, 15.427], [9.145, 4.481, 14.572], [4.82, 5.502, 16.72], [5.19, 1.781, 16.359], [2.992, 0.47, 13.451], [4.122, 2.409, 13.756], [3.556, 0.185, 15.736]]}, "run_times": ["melt and quench of 2 cells with the learned potential PET-MAD, 64 runs (174 atoms): 2,977 to 5,186 s each on 4 vCPUs (AMD EPYC, Intel Xeon).", "r²SCAN relaxation in VASP, 128 runs (174 atoms): 2,202 to 7,858 s each on 16 vCPUs (AMD EPYC, Intel Xeon).", "HSE06 single point in VASP, 4 runs (174 atoms): 1,638 to 2,605 s each on 16 vCPUs (AMD EPYC, Intel Xeon)."]}